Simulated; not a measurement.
{"formula": "BaSi4O9", "space_group": "P-6c2", "property": "vacancy", "of": {"defect": "O vacancy", "site": ["O", "12l", 0.1102, 0.4395, 0.107], "charge": 0}, "method": {"name": "r²SCAN supercell, relaxed in a fixed cell", "program": "dft", "known_error": "In 25 pure metals the vacancy's energy was 0.3 eV from the measured one on average and up to 1.1 eV off, and O's in twelve oxides 0.8 eV and up to 1.9; no alloy or metallic compound was checked, and of magnetic compounds only two oxides, whose O vacancies were 0.3 and 0.9 eV too high."}, "notes": ["It is in a supercell of 84 atoms that repeats every 11.3 Å.", "In the compound the chemical potential of O is at most its element's, and wherever it is lower, the vacancy costs less by as much.", "Only the neutral defect was calculated, though in a crystal with a gap a charged one may cost less.", "An element's sites are numbered in the order in which the structure lists them.", "The remaining notes are on the crystal's structure and ground state.", "The gap in r²SCAN is typically 20 to 30% too narrow, by our tests."], "values": {"formation_energy_with_its_atom_put_in_its_element_eV": 6.08, "the_same_with_no_atom_moved_eV": 6.6, "element_as": "O₂ molecules", "change_of_net_moment_muB": 0.0}, "structure": {"cell": {"a": 6.511, "c": 9.376}, "sites": [["Ba", "2a", 0, 0, 0], ["Si", "2c", "1/3", "2/3", 0], ["Si", "6k", 0.4544, 0.0328, 0.25], ["O", "6k", 0.4024, 0.2567, 0.25], ["O", "12l", 0.1102, 0.4395, 0.107]], "relaxed_in": "r²SCAN", "starting_structure": "a calculated one from the Materials Project"}, "ground_state": {"method": "r²SCAN", "program": "dft", "energy_above_hull_meV_per_atom": 9, "magnetic_order": "none"}, "notes_on_the_results": {"notes": ["Of the sites that DFT relaxed, the cheapest is O2.", "Relaxing moves the nearest atoms: 2 Si by 0.03 to 0.28 Å inwards.", "The crystal's gap in r²SCAN is 5.05 eV, and the vacancy leaves 2.0 electrons in it, about 1.5 eV above the valence band.", "A learned potential (PET-OMat) gave DFT its first guesses, and found no other low minimum by pushing the atoms around this vacancy. Also relaxed: O1, 0.03 eV higher (its largest move is Si's 0.21 Å and its shortest new contact is Si–Si at 2.59 Å)."]}, "run_times": {"this_property": ["The learned potential PET-OMat, relaxations of a supercell with a vacancy (83 atoms, 2 defect positions): 60 s on 16 vCPUs (Intel Xeon).", "r²SCAN relaxation in a fixed cell, 3 runs (9 k-points): from 28 s to 35 s (both of those: 83 atoms, 6 steps) on 16 vCPUs (AMD EPYC), summing to 97 s.", "r²SCAN single point, 8 runs (83 atoms): from 15 s (9 k-points) to 40 s (9 k-points, spin-polarised) on 16 vCPUs (AMD EPYC), summing to 4.1 min.", "r²SCAN single point, 2 runs (28 atoms): 12 s (3×3×3 k-mesh) and 17 s (48 k-points) on 4 vCPUs.", "Together these used 1.8 vCPU-hours.", "Its runs, timed or not, include those on the perfect crystal, but not any shared ones behind its element's energy."]}}